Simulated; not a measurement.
{"formula": "Ti3Ga", "space_group": "P6_3/mmc", "property": "surface energy and work function", "of": {"face": "(0 0 0 1)", "termination": "Ti3Ga, with Ti3Ga at 2.31 Å beneath it as cut"}, "method": {"name": "r²SCAN on a slab", "program": "dft", "known_error": "In our r²SCAN tests, work functions were 0.2 eV too low on average and up to 0.7 (37 faces of 16 crystals), and five elements' mean surface energies within 21% of measurement; compounds' are untested."}, "notes": ["The surface stress is rough: in our test on one face of a metal, it went from 0.8 to 1.9 N/m with the mesh and the thickness.", "The cut breaks 21.4 Ti–Ga (2.81 Å) and 21.4 Ti–Ti (2.86 Å) bonds per nm², for the two new faces together.", "The slab is bare and stoichiometric. A learned potential (PET-OMat) chose its cut and starting positions, from which r²SCAN relaxed it. A reconstruction may have been missed, and no other thickness was tried."], "values": {"surface_energy_J_per_m2": 2.1, "work_function_eV": 4.24, "tensile_surface_stress_averaged_over_directions_N_per_m": 1.4, "outer_atoms_move_out_from_slab_middle_A": {"Ti": -0.06, "Ga": 0.01}}, "structure": {"cell": {"a": 5.683, "c": 4.62}, "sites": [["Ti", "6h", 0.8293, 0.6586, 0.25], ["Ga", "2c", "1/3", "2/3", 0.25]], "relaxed_in": "r²SCAN", "starting_structure": "a measured one from the Crystallography Open Database", "slab": {"atoms": 24, "thickness_A": 13.9, "surface_cell": {"a": 5.68, "b": 5.68, "gamma": 120.0}}}, "ground_state": {"method": "r²SCAN", "program": "dft", "energy_above_hull_meV_per_atom": 0, "magnetic_order": "none"}, "run_times": {"this_property": ["The learned potential PET-OMat, first guess at the structure, which DFT may not use (8 atoms): 7 s on 4 vCPUs (Intel Xeon).", "The learned potential PET-OMat, screening and relaxations of candidate slabs, 3 runs (at most 112 atoms): from 33 s (1 face) to 1.7 min (12 faces) on 16 vCPUs, summing to 2.9 min.", "r²SCAN relaxation in a fixed cell (24 atoms, 49 k-points, cell with vacuum, 5 steps): 53 s on 4 vCPUs (Intel Xeon Platinum 8124M).", "r²SCAN relaxation in a fixed cell, 2 runs (cell with vacuum, 5 steps): 31 s (24 atoms, 56 k-points) and 34 s (32 atoms, 49 k-points) on 16 vCPUs (AMD EPYC).", "r²SCAN single point, 4 runs: from 10 s (8 atoms, 1,500 k-points) to 47 s (8 atoms, 2,000 k-points) on 4 vCPUs, summing to 2.2 min.", "r²SCAN single point, 2 runs (cell with vacuum): 31 s (24 atoms, 120 k-points) and 37 s (32 atoms, 100 k-points) on 16 vCPUs (AMD EPYC).", "Together these used 95 vCPU-minutes.", "These runs were for 3 cuts of its faces together."]}}